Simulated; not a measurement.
{"formula": "Ta2Ni3Al", "space_group": "P6_3/mmc", "property": "plasma frequency and Fermi velocity", "method": {"name": "r²SCAN", "program": "The DFT code and BoltzTraP2 26.3.1", "known_error": "In our tests on 28 metals, its plasma frequencies missed the measured ones by 13% in the median and were mostly too high, most of all in the magnets Fe and FeSn, at 1.7 and 2.6 times the measured."}, "notes": ["BoltzTraP2 interpolated the bands from 4698 irreducible k-points. The sums over the Fermi surface are at 300 K, without spin–orbit coupling. The plasma frequency is Drude's, unscreened. All electrons are taken to have one mean free path λ, which isn't calculated. Correlations that make electrons heavier are left out.", "These are the figures of the magnetic order that is given, and can change much with that order.", "The remaining notes are on the crystal's structure and ground state.", "The magnetic orders were compared without spin–orbit coupling, which is strong on Ta, and can change which is lowest."], "caution": "The crystal's structure or ground state is in some doubt; see the notes after the results.", "structure": {"cell": {"a": 4.871, "c": 7.722}, "sites": [["Ta", "4f", "1/3", "2/3", 0.0643], ["Ni", "6h", 0.8289, 0.6578, 0.25], ["Al", "2a", 0, 0, 0]], "relaxed_in": "r²SCAN", "starting_structure": "a calculated one from the Alexandria database"}, "values": {"plasma_frequency_eV": 3.32, "rms_fermi_velocity_1e5_m_per_s": 2.34, "resistivity_times_mean_free_path_1e-16_ohm_m2": 12.2, "lowest_plasma_frequency_eV": 3.07, "highest_plasma_frequency_eV": 3.78, "resistivity_times_mean_free_path_along_best_axis_1e-16_ohm_m2": 10.2, "resistivity_times_mean_free_path_along_worst_axis_1e-16_ohm_m2": 13.5, "spin_polarisation_of_current_percent": 7}, "ground_state": {"method": "r²SCAN", "program": "dft", "energy_above_hull_meV_per_atom": 37, "magnetic_order": "ferromagnetic"}, "notes_on_the_results": {"notes": ["The plasma frequency is 3.07 eV in the ab plane and 3.78 along c, with a root mean square of 3.32.", "The resistivity times λ is 13.5 × 10⁻¹⁶ Ω m² in the ab plane and 10.2 along c, with a harmonic mean of 12.2.", "The mean plasma frequency is 2.43 eV for the majority spin and 2.27 eV for the minority spin, which add in squares. In these sums the two spins have 0.77 and 0.25 states per eV and atom, with root-mean-square velocities of 1.97 and 3.23 × 10⁵ m/s. With one relaxation time, the current's spin polarisation is 7%, in favour of the majority spin.", "The remaining notes are on the crystal's structure and ground state.", "DFT often gives a metal weak moments that the real one lacks, so this one's may not be real."]}, "run_times": {"this_property": ["r²SCAN single point with band energies, 25 runs (12 atoms, 700 k-points, spin-polarised): from 18 s (bands at 56 k-points) to 80 s (bands at 320 k-points) on 16 vCPUs, summing to 18 min.", "BoltzTraP2, band interpolation and Boltzmann transport, 5 runs (12 atoms, 17 bands): from 8 s (56 irreducible k-points) to 46 s (1,729 irreducible k-points) on 4 vCPUs (AMD EPYC), summing to 84 s.", "BoltzTraP2, band interpolation and Boltzmann transport (12 atoms, 17 bands, 4,698 irreducible k-points): 2.7 min on 32 vCPUs (AMD EPYC).", "Together these used 6.4 vCPU-hours."]}}